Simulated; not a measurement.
{"formula": "La2MgRh3Ge4", "space_group": "P-4m2", "property": "optical response and colour of a metal", "method": {"name": "r²SCAN", "program": "dft", "known_error": "In our tests on 21 metals, its reflectance near 633 nm missed the measured one by 4 percentage points in the median, but by 19 to 28 in copper, TiN and AuAl₂, and in an earlier test by 38 in VN."}, "notes": ["The spectrum is that of independent particles, without local fields or spin–orbit coupling. The free electrons' damping isn't calculated, but taken as 0.1 eV. The transitions between bands are smeared by 0.1 eV, and their lifetimes, which would smooth peaks and dips, are left out.", "A reflectance is a flat surface's at normal incidence, and the colour is that of its mirror reflection in daylight. They and ε are means over polarisations. The film is free-standing and has that mean ε, and the sunlight is AM1.5G. The sphere is far smaller than the wavelength, and a value for a range is a mean over photon energy.", "r²SCAN misplaces the f levels of La, so the transitions from or to them are unreliable.", "The lowest plasmon is taken as the first energy at which ε₁ rises through zero with an ε₂ under 2, or under 5 if that zero is sharp. The strongest peak of energy loss can lie far higher. Over 8 eV ε₁ often grazes zero, so the plasmon can be many eV wide, and another zero could have counted. Its energy hasn't been tested against measurement."], "values": {"unscreened_plasma_energy_of_free_electrons_eV": 3.86, "least_unscreened_plasma_energy_over_polarisations_eV": 2.28, "polarisation_of_plasmon_and_onset": "across c", "lowest_plasmon_eV": 14.92, "interband_onset_eV": null, "reflectance_percent": {"450 nm": 40, "550 nm": 42, "633 nm": 51, "650 nm": 53}, "permittivity_at_633_nm": {"ε1": -3.4, "ε2": 11}, "interband_ε2": {"0.5 eV": 73, "0.75 eV": 50, "1 eV": 31, "1.25 eV": 24, "1.5 eV": 17, "2 eV": 10, "3 eV": 9.5, "5 eV": 7.7}, "plasmonic_quality_−ε1/ε2_at_633_nm": 0.31, "colour_CIELAB": {"L*": 72, "a*": 4, "b*": 4, "C*": 6}, "sunlight_absorbed_by_an_opaque_piece_percent": 42, "daylight_through_a_10_nm_film_percent": 39, "width_of_hyperbolic_range_eV": 0.0, "absorption_of_a_small_sphere_in_water_um2_per_um3": {"400 to 700 nm": 22, "700 to 1350 nm": 6.7}, "mean_interband_ε2_from_800_to_2500_nm": 37}, "structure": {"cell": {"a": 4.314, "c": 10.446}, "sites": [["La", "2g", 0, 0.5, 0.2623], ["Mg", "1a", 0, 0, 0], ["Rh", "1b", 0.5, 0.5, 0], ["Rh", "2g", 0, 0.5, 0.6178], ["Ge", "1c", 0.5, 0.5, 0.5], ["Ge", "1d", 0, 0, 0.5], ["Ge", "2g", 0, 0.5, 0.8546]], "relaxed_in": "r²SCAN", "starting_structure": "a calculated one from the Alexandria database"}, "ground_state": {"method": "r²SCAN", "program": "dft", "energy_above_hull_meV_per_atom": 56, "magnetic_order": "none"}, "notes_on_the_results": {"notes": ["The free electrons' plasma energy is 3.86 eV (4.4 across c and 2.3 along c). The plasmon is given for light polarised across c, where the crystal conducts best. That polarisation's ε₁ first rises through zero at 2.24 eV, but with an ε₂ of 9.9 that is too damped to count as a plasmon. The lowest zero that is sharp, or has little loss, is the plasmon at 14.92 eV.", "For light polarised across c, the ε₂ of the transitions between bands is already over 1 at 0.3 eV, the lowest energy that is looked at, so no onset is given. A clear window, in which it stays under 1 just above the plasmon, is looked for only where the plasmon lies under 5 eV.", "At 633 nm, depending on the polarisation, it reflects 51% across c and 53% along c, a contrast of 2 points.", "The absorption of a small sphere of it in water has no strong, clear peak between 0.5 and 5 eV, but rises to 52 μm² per μm³ by 5 eV. The sphere's plasmon needs ε₁ near −3.5 and a small ε₂.", "From 5.50 eV to 6.15 eV, ε₁ is negative for one polarisation and positive for another, and that is the widest of several such stretches. But to count as hyperbolic it has to be larger in size than ε₂ in both, and no such range is 0.05 eV wide. Within that stretch it comes nearest at 5.58 eV, where ε is 0.57 + 8.0i across c and −0.65 + 8.7i along c."]}, "run_times": {"this_property": ["r²SCAN single point with independent-particle optics (10 atoms, 294 k-points, 147-point k-mesh for the optics, 169 bands, k·p interpolation between the k-points): 97 s on 4 vCPUs (AMD EPYC)."]}}